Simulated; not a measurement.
{"formula": "Sr6Ca2Co5Fe3O24", "space_group": "P1", "property": "electric field gradients and quadrupole couplings", "method": {"name": "r²SCAN+U (U = 2.3 eV on Co and 2.5 eV on Fe)", "program": "dft", "known_error": "In our tests on 74 crystals, none a known magnet or with a U, 83 quadrupole couplings lay typically 10% from the measured ones, but small ones can be far off, and in four salts with nearly degenerate d orbitals Fe's Mössbauer splittings were mostly 1.6 to 3 times too large."}, "notes": ["The gradients are for atoms at rest. Vzz is the tensor's principal value of largest size. A coupling is the size of eQVzz/h, for the isotope's tabulated quadrupole moment Q (Stone, IAEA, INDC(NDS)-0833, 2021). A site's number counts its element's sites in the structure's order.", "The gradients are those of the magnetic state, whose order, uneven filling of the orbitals or slight distortion can give a site a gradient or an asymmetry that the structure's symmetry forbids. Where it makes a site's atoms differ, the largest is given. An NQR line leaves out the hyperfine field of that order, which would split it.", "The remaining notes are on the crystal's structure and ground state.", "r²SCAN+U can choose the wrong magnetic order, or give one to a crystal that really has none."], "caution": "Some of these results are doubtful; see the notes after them.", "structure": {"cell": {"a": 7.647, "b": 7.648, "c": 7.691, "alpha": 89.98, "beta": 89.94, "gamma": 89.78}, "sites": [["Sr", "1a", 0, 0, 0], ["Sr", "1a", 0.0001, 0.5036, 0.5019], ["Sr", "1a", 0.0072, 0.9963, 0.5029], ["Sr", "1a", 0.495, 0.5101, 0.9995], ["Sr", "1a", 0.5047, 0, 0.5037], ["Sr", "1a", 0.9919, 0.5074, 0.998], ["Ca", "1a", 0.4992, 0.5052, 0.4996], ["Ca", "1a", 0.5, 0.0011, 0.002], ["Co", "1a", 0.2505, 0.253, 0.25], ["Co", "1a", 0.2522, 0.2537, 0.751], ["Co", "1a", 0.2526, 0.7535, 0.7516], ["Co", "1a", 0.7469, 0.7533, 0.7508], ["Co", "1a", 0.7476, 0.2519, 0.751], ["Fe", "1a", 0.2522, 0.7531, 0.2509], ["Fe", "1a", 0.7465, 0.2527, 0.2512], ["Fe", "1a", 0.7479, 0.7534, 0.2511], ["O", "1a", 0.0011, 0.7376, 0.7299], ["O", "1a", 0.0157, 0.2645, 0.2518], ["O", "1a", 0.229, 0.7344, 0.0084], ["O", "1a", 0.2394, 0.9898, 0.7642], ["O", "1a", 0.2398, 0.9974, 0.2336], ["O", "1a", 0.2487, 0.2649, 0.9814], ["O", "1a", 0.2534, 0.243, 0.5201], ["O", "1a", 0.2721, 0.5084, 0.2725], ["O", "1a", 0.2739, 0.5175, 0.7329], ["O", "1a", 0.2746, 0.766, 0.4937], ["O", "1a", 0.4842, 0.2386, 0.2464], ["O", "1a", 0.5, 0.7775, 0.7865], ["O", "1a", 0.5015, 0.7736, 0.2238], ["O", "1a", 0.5149, 0.2388, 0.7561], ["O", "1a", 0.7189, 0.7312, 0.4928], ["O", "1a", 0.7331, 0.5201, 0.7627], ["O", "1a", 0.7363, 0.5018, 0.2342], ["O", "1a", 0.7391, 0.2745, 0.4926], ["O", "1a", 0.7462, 0.2323, 0.0101], ["O", "1a", 0.7613, 0.0044, 0.2716], ["O", "1a", 0.7631, 0.9858, 0.7343], ["O", "1a", 0.7673, 0.7691, 0.0091], ["O", "1a", 0.9822, 0.2631, 0.7495], ["O", "1a", 0.9979, 0.7414, 0.2705]], "relaxed_in": "r²SCAN+U (U = 2.3 eV on Co and 2.5 eV on Fe)", "starting_structure": "a calculated one from the Materials Project"}, "values": {"sites": {"Sr1": {"Vzz_1e21_V_per_m2": -3.77, "asymmetry": 0.19, "isotope": "87Sr", "quadrupole_coupling_size_MHz": 27.8, "highest_NQR_line_MHz": 4.62}, "Sr2": {"Vzz_1e21_V_per_m2": 3.33, "asymmetry": 0.52, "isotope": "87Sr", "quadrupole_coupling_size_MHz": 24.5, "highest_NQR_line_MHz": 4.0}, "Sr3": {"Vzz_1e21_V_per_m2": 2.27, "asymmetry": 0.86, "isotope": "87Sr", "quadrupole_coupling_size_MHz": 16.7, "highest_NQR_line_MHz": 2.61}, "Sr4": {"Vzz_1e21_V_per_m2": 1.59, "asymmetry": 0.99, "isotope": "87Sr", "quadrupole_coupling_size_MHz": 11.7, "highest_NQR_line_MHz": 1.79}, "Sr5": {"Vzz_1e21_V_per_m2": -2.18, "asymmetry": 0.9, "isotope": "87Sr", "quadrupole_coupling_size_MHz": 16.1, "highest_NQR_line_MHz": 2.5}, "Sr6": {"Vzz_1e21_V_per_m2": -2.5, "asymmetry": 0.7, "isotope": "87Sr", "quadrupole_coupling_size_MHz": 18.4, "highest_NQR_line_MHz": 2.95}, "Ca1": {"Vzz_1e21_V_per_m2": -2.19, "asymmetry": 0.14, "isotope": "43Ca", "quadrupole_coupling_size_MHz": 2.16, "highest_NQR_line_MHz": 0.463}, "Ca2": {"Vzz_1e21_V_per_m2": 2.27, "asymmetry": 0.51, "isotope": "43Ca", "quadrupole_coupling_size_MHz": 2.24, "highest_NQR_line_MHz": 0.466}, "Co1": {"Vzz_1e21_V_per_m2": 8.62, "asymmetry": 0.14, "Vzz_axis": "along a (towards a neighbouring O)", "isotope": "59Co", "quadrupole_coupling_size_MHz": 87.5, "highest_NQR_line_MHz": 18.7}, "Co2": {"Vzz_1e21_V_per_m2": 6.44, "asymmetry": 0.06, "Vzz_axis": "along c (towards a neighbouring O)", "isotope": "59Co", "quadrupole_coupling_size_MHz": 65.4, "highest_NQR_line_MHz": 14.0}, "Co3": {"Vzz_1e21_V_per_m2": 12.8, "asymmetry": 0.13, "Vzz_axis": "along b (towards a neighbouring O)", "isotope": "59Co", "quadrupole_coupling_size_MHz": 130, "highest_NQR_line_MHz": 27.9}, "Co4": {"Vzz_1e21_V_per_m2": 10.9, "asymmetry": 0.21, "Vzz_axis": "towards a neighbouring O", "isotope": "59Co", "quadrupole_coupling_size_MHz": 111, "highest_NQR_line_MHz": 23.7}, "Co5": {"Vzz_1e21_V_per_m2": 8.23, "asymmetry": 0.18, "Vzz_axis": "along a (towards a neighbouring O)", "isotope": "59Co", "quadrupole_coupling_size_MHz": 83.6, "highest_NQR_line_MHz": 17.9}, "Fe1": {"Vzz_1e21_V_per_m2": 2.21, "asymmetry": 0.09}, "Fe2": {"Vzz_1e21_V_per_m2": 4.33, "asymmetry": 0.94}, "Fe3": {"Vzz_1e21_V_per_m2": -2.08, "asymmetry": 0.47}, "O1": {"Vzz_1e21_V_per_m2": 15.7, "asymmetry": 0.08, "isotope": "17O", "quadrupole_coupling_size_MHz": 9.7, "highest_NQR_line_MHz": 2.91}, "O2": {"Vzz_1e21_V_per_m2": 8.85, "asymmetry": 0.26, "isotope": "17O", "quadrupole_coupling_size_MHz": 5.48, "highest_NQR_line_MHz": 1.62}, "O3": {"Vzz_1e21_V_per_m2": 14.2, "asymmetry": 0.02, "isotope": "17O", "quadrupole_coupling_size_MHz": 8.77, "highest_NQR_line_MHz": 2.63}, "O4": {"Vzz_1e21_V_per_m2": 11.9, "asymmetry": 0.16, "isotope": "17O", "quadrupole_coupling_size_MHz": 7.39, "highest_NQR_line_MHz": 2.2}, "O5": {"Vzz_1e21_V_per_m2": 13.9, "asymmetry": 0.05, "isotope": "17O", "quadrupole_coupling_size_MHz": 8.6, "highest_NQR_line_MHz": 2.58}, "O6": {"Vzz_1e21_V_per_m2": 8.66, "asymmetry": 0.06, "isotope": "17O", "quadrupole_coupling_size_MHz": 5.36, "highest_NQR_line_MHz": 1.61}, "O7": {"Vzz_1e21_V_per_m2": 8.71, "asymmetry": 0.08, "isotope": "17O", "quadrupole_coupling_size_MHz": 5.39, "highest_NQR_line_MHz": 1.62}, "O8": {"Vzz_1e21_V_per_m2": 13.5, "asymmetry": 0.11, "isotope": "17O", "quadrupole_coupling_size_MHz": 8.37, "highest_NQR_line_MHz": 2.51}, "O9": {"Vzz_1e21_V_per_m2": 11.7, "asymmetry": 0.08, "isotope": "17O", "quadrupole_coupling_size_MHz": 7.22, "highest_NQR_line_MHz": 2.16}, "O10": {"Vzz_1e21_V_per_m2": 14.1, "asymmetry": 0.11, "isotope": "17O", "quadrupole_coupling_size_MHz": 8.75, "highest_NQR_line_MHz": 2.62}, "O11": {"Vzz_1e21_V_per_m2": 9.27, "asymmetry": 0.3, "isotope": "17O", "quadrupole_coupling_size_MHz": 5.74, "highest_NQR_line_MHz": 1.69}, "O12": {"Vzz_1e21_V_per_m2": 15.6, "asymmetry": 0.12, "isotope": "17O", "quadrupole_coupling_size_MHz": 9.63, "highest_NQR_line_MHz": 2.88}, "O13": {"Vzz_1e21_V_per_m2": 14.0, "asymmetry": 0.08, "isotope": "17O", "quadrupole_coupling_size_MHz": 8.67, "highest_NQR_line_MHz": 2.6}, "O14": {"Vzz_1e21_V_per_m2": 9.71, "asymmetry": 0.13, "isotope": "17O", "quadrupole_coupling_size_MHz": 6.01, "highest_NQR_line_MHz": 1.8}, "O15": {"Vzz_1e21_V_per_m2": 13.8, "asymmetry": 0.1, "isotope": "17O", "quadrupole_coupling_size_MHz": 8.54, "highest_NQR_line_MHz": 2.56}, "O16": {"Vzz_1e21_V_per_m2": 10.7, "asymmetry": 0.12, "isotope": "17O", "quadrupole_coupling_size_MHz": 6.62, "highest_NQR_line_MHz": 1.98}, "O17": {"Vzz_1e21_V_per_m2": 12.8, "asymmetry": 0.2, "isotope": "17O", "quadrupole_coupling_size_MHz": 7.94, "highest_NQR_line_MHz": 2.36}, "O18": {"Vzz_1e21_V_per_m2": 12.0, "asymmetry": 0.18, "isotope": "17O", "quadrupole_coupling_size_MHz": 7.44, "highest_NQR_line_MHz": 2.22}, "O19": {"Vzz_1e21_V_per_m2": 12.1, "asymmetry": 0.15, "isotope": "17O", "quadrupole_coupling_size_MHz": 7.47, "highest_NQR_line_MHz": 2.23}, "O20": {"Vzz_1e21_V_per_m2": 12.8, "asymmetry": 0.14, "isotope": "17O", "quadrupole_coupling_size_MHz": 7.93, "highest_NQR_line_MHz": 2.37}, "O21": {"Vzz_1e21_V_per_m2": 10.9, "asymmetry": 0.19, "isotope": "17O", "quadrupole_coupling_size_MHz": 6.74, "highest_NQR_line_MHz": 2.01}, "O22": {"Vzz_1e21_V_per_m2": 14.2, "asymmetry": 0.04, "isotope": "17O", "quadrupole_coupling_size_MHz": 8.81, "highest_NQR_line_MHz": 2.64}, "O23": {"Vzz_1e21_V_per_m2": 9.4, "asymmetry": 0.07, "isotope": "17O", "quadrupole_coupling_size_MHz": 5.82, "highest_NQR_line_MHz": 1.74}, "O24": {"Vzz_1e21_V_per_m2": 13.8, "asymmetry": 0.04, "isotope": "17O", "quadrupole_coupling_size_MHz": 8.51, "highest_NQR_line_MHz": 2.55}}}, "ground_state": {"method": "r²SCAN+U", "program": "dft", "energy_above_hull_meV_per_atom": 59, "magnetic_order": "ferromagnetic"}, "notes_on_the_results": {"notes": ["By Löwdin's projections, Co1's d orbitals hold 6.93 electrons, and dxy + dx²−y² − (dxz + dyz)/2 − dz² is +0.61, with z along the axis of Vzz; Co3's d orbitals hold 6.93 electrons, and dxy + dx²−y² − (dxz + dyz)/2 − dz² is +0.62, with z along the axis of Vzz; Co4's d orbitals hold 6.94 electrons, and dxy + dx²−y² − (dxz + dyz)/2 − dz² is +0.62, with z along the axis of Vzz. These counts move charge from anions to cations, so they compare only between sites with like neighbours, and to about 0.03 electron. A positive imbalance makes Vzz more positive, but uneven p orbitals, which aren't counted, often outweigh it.", "At Sr1, Sr2, Sr3, Sr4, Sr5, Sr6, Ca1, Ca2, Fe1, Fe2, Fe3, O1, O2, O3, O4, O5, O6, O7, O8, O9, O10, O11, O12, O13, O14, O15, O16, O17, O18, O19, O20, O21, O22, O23 and O24, a coarser mesh of k-points may change the gradient by up to a quarter, or by 0.04 × 10²¹ V/m² where it is small.", "Where the asymmetry is near 1, Vzz's sign and axis say little.", "The remaining notes are on the crystal's structure and ground state.", "The crystal's relaxation began in space group P2 with 40 atoms in the primitive cell, and didn't keep that symmetry.", "The electrons with a U may settle in several states, and this is the lowest that a search found in this cell.", "The crystal comes out as a metal with its U, which suits insulators: a U favours moments, and an order of charges or orbitals that would open a gap can be missed."]}, "run_times": {"this_property": ["r²SCAN+U single point with electric field gradients, 2 runs (40 atoms, spin-polarised): 9.0 min (128 k-points) and 25 min (250 k-points) on 16 vCPUs (Intel Xeon).", "r²SCAN+U single point (40 atoms, 200 k-points, spin-polarised): 26 min on 16 vCPUs (Intel Xeon).", "Together these used 16 vCPU-hours."]}}